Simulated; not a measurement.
{"formula": "La2In", "space_group": "P-6m2", "property": "vacancy", "of": {"defect": "In vacancy", "charge": 0}, "method": {"name": "r²SCAN supercell, relaxed in a fixed cell", "program": "dft", "known_error": "In 25 pure metals the vacancy's energy was 0.3 eV from the measured one on average and up to 1.1 eV off; no alloy or metallic compound was checked, and of magnetic compounds only two oxides, whose O vacancies were 0.3 and 0.9 eV too high."}, "notes": ["An element's sites are numbered in the order in which the structure lists them."], "caution": "The crystal's structure or ground state is in some doubt; see the notes after the results.", "values": {"formation_energy_with_its_atom_put_in_its_element_eV": null, "element_as": null, "change_of_net_moment_muB": null}, "structure": {"cell": {"a": 5.706, "c": 7.082}, "sites": [["La", "1a", 0, 0, 0], ["La", "1d", "1/3", "2/3", 0.5], ["La", "2i", "2/3", "1/3", 0.2278], ["In", "1b", 0, 0, 0.5], ["In", "1c", "1/3", "2/3", 0]], "relaxed_in": "r²SCAN", "starting_structure": "a calculated one from the Materials Project"}, "ground_state": {"method": "r²SCAN", "program": "dft", "energy_above_hull_meV_per_atom": 7, "magnetic_order": "antiferromagnetic"}, "notes_on_the_results": {"notes": ["Its energy isn't settled. The crystal itself has a lower form, into which the defect lets it relax. With the atom put back, the supercell of 48 atoms relaxes to 9 meV per atom under the crystal, or 0.43 eV in all. There La has moved furthest, by 0.34 Å, and to within 0.1 Å the space group is P-6m2. In a metal, so small a gain may come from the sampling of k-points. It changes the moments of atoms over 5.7 Å away by up to 0.6 μB, so the supercell has left the crystal's magnetic state. In a supercell of 48 atoms that repeats every 11.4 Å, the calculation gave 2.14 eV for the vacancy on In2, against tetragonal In (space group I4/mmm). The vacancy is set against the supercell relaxed without it, which lies 0.43 eV under the undistorted crystal. The cell's net moment changed by 14.13 μB. A lone vacancy's energy in this crystal may be very different, so nothing here counts as a value. A learned potential (PET-OMat) finds the crystal itself ready to distort, as DFT does, so DFT started from the undistorted crystal. Other minima weren't looked for, and one may be lower.", "The remaining notes are on the crystal's structure and ground state.", "The crystal's relaxation began in space group P6_3/mmc with 6 atoms in the primitive cell, and didn't keep that symmetry.", "DFT often gives a metal weak moments that the real one lacks, so this one's may not be real."]}, "run_times": {"this_property": ["The learned potential PET-OMat, relaxations of a supercell with a vacancy (47 atoms, 2 defect positions): 80 s on 16 vCPUs (AMD EPYC).", "r²SCAN relaxation in a fixed cell, 3 runs (18 k-points, spin-polarised): from 6.8 min (48 atoms, 8 steps) to 8.8 min (47 atoms, 9 steps) on 16 vCPUs (Intel Xeon), summing to 24 min.", "r²SCAN single point, 2 runs (12 atoms, spin-polarised): 42 s (72 k-points) and 55 s (400 k-points) on 4 vCPUs.", "r²SCAN single point, 3 runs (100 k-points, spin-polarised): from 7.5 min (47 atoms) to 29 min (48 atoms) on 16 vCPUs (Intel Xeon), summing to 46 min.", "Together these used 19 vCPU-hours.", "Its runs, timed or not, include those on the perfect crystal, but not any shared ones behind its element's energy."]}}